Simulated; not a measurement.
{"formula": "Sr4RhGe", "space_group": "C2/c", "property": "magnetic moments under pressure", "method": {"name": "r²SCAN, from cells of slightly less and more volume with the shape and atoms relaxed, at 0 K", "program": "dft", "known_error": "In our tests of r²SCAN on three strongly magnetic metals, the net moment's fall with pressure was within 12% of the measured one in two of them, but three times too small in YFe₂, and in 29 crystals whose d ln m/d ln V was 1 or more, another meta-GGA found no magnetic order in half, and typically differed by a factor of two in the rest."}, "caution": "Some of these results are doubtful; see the notes after them.", "values": {"log_moment_slope_with_log_volume": -0.65, "hydrostatic_bulk_modulus_GPa": 25.5}, "structure": {"cell": {"a": 9.809, "b": 14.318, "c": 6.916, "beta": 122.71}, "sites": [["Sr", "8f", 0.1223, 0.1751, 0.0869], ["Sr", "8f", 0.207, 0.4428, 0.2761], ["Rh", "4e", 0, 0.0019, 0.25], ["Ge", "4e", 0, 0.6361, 0.25]], "relaxed_in": "r²SCAN", "starting_structure": "a guess, made by putting other elements into a known structure and scaling its cell"}, "ground_state": {"method": "r²SCAN", "program": "dft", "energy_above_hull_meV_per_atom": 60, "magnetic_order": "ferromagnetic", "kind_of_order_is_decided_in_this_method": false}, "notes_on_the_results": {"notes": ["With 2% less and more volume (steps of 0.02 in ln V), and the shape and atoms relaxed, in the same magnetic order, the pressure changes by +0.53 and −0.49 GPa, which is a bulk modulus of 25.5 GPa. Each 1% of volume changes a by 0.35%, b by 0.36% and c by 0.45%, and the angles too.", "The integral of the spin density's size, which is 0.12 μB per atom, changes by +1.23% when squeezed and by −1.37% when stretched, so d ln m/d ln V is −0.65. The net moment changes by +0.018 and −0.018 μB per formula unit.", "Its elastic constants didn't settle whether the structure is mechanically stable, and these results are for it with its symmetry kept.", "The remaining notes are on the crystal's structure and ground state.", "The magnetic order is undecided, since a rougher run with opposed spins, which are slight within the atomic spheres, ended near or below parallel spins and wasn't followed up. DFT often gives a metal weak moments that the real one lacks, so this one's may not be real."]}, "run_times": {"this_property": ["r²SCAN relaxation in a fixed cell, 7 runs (12 atoms, 224 k-points, spin-polarised): from 41 s (1 step) to 2.8 min (3 steps) on 16 vCPUs, summing to 9.6 min."]}}